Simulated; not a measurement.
{"formula": "Pd2MnSn", "space_group": "Fm-3m", "property": "relaxed structure and ground state", "method": {"name": "MS2", "program": "VASP 6.6.1", "in_general": "The crystal is relaxed with density functional theory in VASP, a plane-wave PAW code, using MS2, a meta-GGA functional, with spin. DFT starts from a learned potential's guess (PET-MAD or PET-OMat) where that lies near the starting structure, and from the starting structure too where the guess goes far. A few collinear magnetic orders are tried wherever a moment survives, and the relaxation keeps the starting symmetry unless such an order lowers it. All this is at 0 K, for perfectly ordered crystals, without zero-point energy, spin–orbit coupling, a Hubbard U or long-range dispersion forces. VASP gives the energies, forces and stresses, and our own optimiser moves the atoms and the cell, with the stress corrected for the finite cutoff. In our tests, runs on one structure settled in states up to 0.17 eV per atom apart, and volumes were up to 8% too small.", "caveats": ["In our tests on magnetic metals, MS2's runs in VASP on one structure settled in states up to 0.17 eV per atom apart."]}, "values": {"volume_Å3_per_atom": 16.16, "density_g_per_cm3": 9.93, "formation_energy_eV_per_atom": -0.501, "band_gap_eV": 0.0, "magnetic_order": "ferromagnetic", "net_spin_moment_μB_per_formula_unit": 4.31, "largest_atomic_spin_moment_μB": 4.1}, "structure": {"cell": {"a": 6.37}, "sites": [["Pd", "8c", 0.25, 0.25, 0.25], ["Mn", "4a", 0, 0, 0], ["Sn", "4b", 0.5, 0.5, 0.5]], "relaxed_in": "MS2", "starting_structure": "a measured one from the Crystallography Open Database", "before_relaxation": {"space_group": "Fm-3m", "cell": {"a": 6.383}, "sites": [["Pd", "8c", 0.25, 0.25, 0.25], ["Mn", "4a", 0, 0, 0], ["Sn", "4b", 0.5, 0.5, 0.5]]}}, "measured": ["Measured at an unlisted temperature: a = 6.383 Å (Physica Status Solidi, Sectio A: Applied Research 3, 959, 1970; COD 1538726). The relaxed volume is 0.6% smaller."], "notes_on_the_results": {"notes": ["Relaxed Pd₂MnSn: space group Fm-3m, 4 atoms in the primitive cell, 16.16 Å³ per atom, 9.93 g/cm³", "Neighbours: Pd has 4 Mn at 2.76 Å, 4 Sn at 2.76 Å and 6 Pd at 3.19 Å. Mn has 8 Pd at 2.76 Å and 6 Sn at 3.19 Å. Sn has 8 Pd at 2.76 Å and 6 Mn at 3.19 Å.", "Formation energy: −0.501 eV per atom, from fcc Pd (space group Fm-3m, ferromagnetic in MS2, unlike the real metal), antiferromagnetic distorted δ-Mn (space group I4/mmm, not its usual form) and white Sn (space group I4_1/amd; MS2 puts this form 101 meV per atom lower than grey Sn).", "Magnetism: ferromagnetic, with a net moment of 4.31 μB per formula unit (μ₀M = 0.778 T). The moments within atomic spheres, whose radii are about 0.4 of each atom's shortest bond and so grow with it, are Pd 0.08, Mn 4.10, Sn −0.04 μB.", "This is the lowest state found from five collinear starts. On the structure relaxed from parallel spins, rougher runs with fewer k-points give the states these energies in meV per Mn, by the share of Mn–Mn pairs that are opposed: parallel, 0; 2/3 at 4.51 Å and 1/3 at 6.37 Å, +25; 1/4 at 4.51 Å and half at 6.37 Å, +28; half at 4.51 Å and all at 6.37 Å, +35. With each relaxed and with the full k-points, the best other state of short period lies 32 meV per Mn higher. An order that turns over less often, as with two layers up and two down, or unevenly, as with one spin in four, lies closer to parallel spins, at +25 meV per Mn in the rougher runs, but isn't counted as the best other state. At least one more order whose period is longer than the shortest in its direction lies closer too, and isn't counted either. The list leaves out further states, from +55 up.", "Band gap (MS2): none, so it is a metal. The density of states at the Fermi level, averaged over about 0.1 eV, is 0.39 per eV per atom. Its spin polarisation is 10%, in favour of the minority spin."]}, "run_times": {"this_calculation": ["VASP, MS2 single point, 6 runs (spin-polarised, light settings): from 2.9 min (4 atoms, 4×4×4 k-mesh) to 18 min (8 atoms, 256 k-points) on 4 vCPUs, summing to 45 min.", "VASP, MS2 single point, 3 runs (spin-polarised): from 11 min (8 atoms, 392 k-points) to 69 min (16 atoms, 128 k-points, light settings) on 16 vCPUs, summing to 1.9 h.", "The learned potential PET-OMat, finite-difference Hessian to precondition DFT's relaxation, 4 runs: from 8 s (4 atoms) to 9 s (8 atoms) on 4 vCPUs (AMD EPYC), summing to 34 s.", "VASP, MS2 relaxation, 4 runs (spin-polarised, 3 steps): from 6.4 min (4 atoms, 7×7×7 k-mesh) to 20 min (8 atoms, 392 k-points) on 16 vCPUs, summing to 59 min.", "VASP, MS2 single point with band energies (4 atoms, 12×12×12 k-mesh, bands at 72 k-points, spin-polarised): 6.5 min on 16 vCPUs (Intel Xeon).", "Together these used 51 vCPU-hours."]}}